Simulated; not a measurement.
{"capacitor": "A film of wurtzite GaN (0001), 8 cation planes thick, at the polar bulk's lattice, between IrO₂-ended SrIrO₃(001) electrodes", "model": "It's a periodic stack at 0 K, which starts as one domain with abrupt, coherent interfaces, though the search may move their outermost anions. One slab of the electrode joins the film's top to the next image's bottom, which shorts the capacitor. The cell's area is 78.9 Å², each plane has 9 of the film's cations, and the electrodes are strained onto it. Unless a change is named, the film starts stoichiometric, in whole bilayers. Polarisation is counted from the flat, layered form's, so it points to the metal-polar face.", "method": "Plane-wave PAW DFT in VASP 6.6.1 at 520 eV, with 3 irreducible k-points, Gaussian smearing of 0.15 eV and no spin. For each face the learned potential PET-MAD proposed structures, from a basin-hopping search of the registry and the outermost atoms' places, at one orientation of the electrode. Where it found several low ones, they were ranked by three DFT steps each, in a film of 6 cation planes whose middle was held as in the bulk. The whole stack's atoms and its third cell vector were then relaxed in r²SCAN+rVV10, with PET-MAD proposing the steps. Every other method is a single point on that structure. A barrier is the distance from the Fermi level to the film's band edge, extrapolated to its outermost cations along the straight line of the electrostatic potential at its middle's atoms, whose slope is the field. In a polar (001) fluorite that line is fitted with a tail from each face, which falls to 31% a plane, so its field is the one that the middle would have without the faces' distortions. r²SCAN+rVV10's edges are those of a crystal that repeats the film's middle, on a Γ-centred mesh and without spin–orbit coupling. Each other method's edges are those, moved by its difference from r²SCAN+rVV10 in the bulk. r²SCAN+rVV10, PBEsol, LDA and RPBE, whose gaps are too small, are each self-consistent in the whole stack. The values with HSE06's edges keep r²SCAN+rVV10's potential and Fermi level in the stack. The polarisation is the Berry phase of the crystal that repeats the middle, and the displacement field adds the electrons' response to the film's field, by PBEsol's optical permittivity. A layer's offset is null where it lacks a fifth or more of the bulk's anions. A contact is a pair within 1.2 times the sum of its covalent radii, and isn't a bond where anions lie between two metals.", "known_errors": "These ideal interfaces miss our marks against measured ones, which are rough, oxidised and full of defects. Our 52 barriers with HSE06's edges are a mean of 0.6 eV (28%) off, counting three that we couldn't calculate as wholly wrong, and their changes between electrodes 0.47 eV (94%), with 71% of signs right. In GaN the Fermi level always came out too near the valence band, by up to 1.2 eV. In our own tests, HSE06 in the whole stack differed from its edges alone by a mean of 0.15 eV, and by up to 0.7 (25%). An electrode twice as thick moved two stacks' barriers by up to 0.07 eV (3%), and Quantum ESPRESSO matched VASP's PBEsol barriers to a mean of 0.01 eV (under 1%). The barriers' changes on switching also miss our mark. Eight are a mean of 0.7 eV (130%) from measured ones, which is worse than guessing no change. SrRuO₃'s screening length on BaTiO₃ is 2.1 and 3.4 times two measured ones. An electrode twice as thick moved two stacks' changes by 0.05 eV (14 and 10%). Faces of nearly the same energy can have very different barriers, and the search can miss a lower one. Between HfO₂, Hf₀.₅Zr₀.₅O₂ and ZrO₂ on one electrode, beyond the usual shift between those films, 30% of the barriers differed by over 0.25 eV (14% of their mean), and the worst by 2.5 eV, which can reverse the change on switching. So such a difference may come from the face that was found, and not from the film or electrode.", "numerical_checks": "The relaxation took 9 DFT points, and left a largest force of 0.027 eV/Å. A single point with spin ended with moments of up to 0.81 µB, on Ir, and an energy 0.841 eV a cell lower. A finer k-mesh moves PBEsol's barriers by up to 0.003 eV (0.2% of its gap), and the voltage across the film from -0.169 to -0.167 V (by 1%). Spin moves r²SCAN+rVV10's barriers by up to 0.170 eV (7.4% of its gap), and the voltage across the film from -0.176 to 0.028 V (by 116%).", "doubts": ["Some of these results are doubtful; see the notes after them."], "the_film's_bulk": {"lattice": "stress-free", "atoms_in_its_cell": 4, "that_cell's_r²SCAN+rVV10_edges_A": [3.181, 3.181, 5.181], "angles_deg": [90.0, 90.0, 120.0], "gaps_eV": {"r²SCAN+rVV10": 2.32, "PBEsol": 1.91, "LDA": 1.96, "RPBE": 2.01, "TASK": 3.0, "HSE06": 3.25}, "the_polar_phase's_r²SCAN+rVV10_polarisation_across_the_film_uC_per_cm2": 133.9, "its_PBEsol_optical_permittivity": 5.9}, "the_electrodes": {"crystal": "cubic perovskite SrIrO₃", "face": "IrO₂-ended SrIrO₃(001)", "r²SCAN+rVV10_bulk_a_b_c_A": [3.96, 3.96, 3.96], "principal_strains_to_fit_the_film_percent": [2.2, -1.6], "atomic_planes": 7, "atoms_in_its_first_plane": {"O": 10, "Ir": 5}}, "on_switching": {"about": "The downward state is the upward one inverted. Each polarity has its own lowest interfaces, so these include any change in their bonding or registry, which a real electrode may not follow. The effective screening length is ε₀ times the barrier's change over the displacement field's, and is negative where that bonding outweighs the imperfect screening.", "either_electrode": {"electron_barrier_with_the_polarisation_pointing_away_less_towards_it_eV": {"r²SCAN+rVV10": 0.18, "PBEsol": 0.17, "LDA": 0.18, "RPBE": 0.17, "the_methods_agree_in_sign": "yes", "PBEsol_on_a_finer_k-mesh": 0.17, "r²SCAN+rVV10_with_spin": -0.03}, "r²SCAN+rVV10_effective_screening_length_A": 0.006}}, "polarised_upwards": {"outcome": "It stays polar, with 100% of the bulk's polarisation across its middle.", "between_the_outermost_cation_planes_A": 18.15, "barriers_at_the_bottom_and_top_eV": {"HSE06's edges on r²SCAN+rVV10's line-up": {"for_electrons": [1.65, 1.48], "for_holes": [1.61, 1.78]}, "r²SCAN+rVV10": {"for_electrons": [1.28, 1.1], "for_holes": [1.04, 1.22]}, "PBEsol": {"for_electrons": [0.95, 0.78], "for_holes": [0.97, 1.14]}, "LDA": {"for_electrons": [1.01, 0.83], "for_holes": [0.96, 1.14]}, "RPBE": {"for_electrons": [1.03, 0.86], "for_holes": [0.99, 1.16]}, "PBEsol_on_a_finer_k-mesh": {"for_electrons": [0.95, 0.78], "for_holes": [0.97, 1.14]}, "r²SCAN+rVV10_with_spin": {"for_electrons": [1.11, 1.14], "for_holes": [1.22, 1.19]}}, "upward_field_in_the_film_MV_per_cm": {"r²SCAN+rVV10": -1.0, "PBEsol": -0.9, "LDA": -1.0, "RPBE": -0.9}, "r²SCAN+rVV10_in_the_middle": {"upward_polarisation_of_its_structure_at_no_field_uC_per_cm2": 133.3, "upward_displacement_field_uC_per_cm2": 132.8, "strain_across_the_film_percent": -0.1}, "r²SCAN+rVV10_cation_planes_from_the_bottom": {"height_A": [0.0, 2.6, 5.19, 7.78, 10.37, 12.96, 15.54, 18.15], "cations'_offset_above_their_layer's_anions_A": [0.73, 0.63, 0.63, 0.63, 0.64, 0.64, 0.64, 0.64], "that_offset_in_the_bulk_A": [0.64, 0.64, 0.64, 0.64, 0.64, 0.64, 0.64, 0.64], "states_at_the_Fermi_level_per_eV_and_cation": [0.047, 0.0096, 0.0019, 0.00042, 0.00027, 0.0011, 0.0072, 0.03], "cations'_mean_Bader_charge_e": [1.64, 1.61, 1.62, 1.62, 1.62, 1.62, 1.61, 1.58]}, "r²SCAN+rVV10_interfaces": {"bottom": {"outermost_cations_to_the_electrode's_first_plane_A": 2.74, "outermost_non-metals'_heights_beyond_those_cations_A": {"N": [0.27, 0.33, 0.54, 0.64, 0.66, 0.68, 0.72, 0.75, 1.96]}, "bonds_between_non-metals": [{"pair": "N–N", "per_nm2": 1.3, "shortest_and_mean_A": [1.4, 1.4]}], "this_face_has_reacted": "The electrode took 1 of the film's N in each cell, against 9 of its cations in a plane.", "anions_that_changed_places": "In each cell, 1 of the electrode's O changed places with the film's N. The distance to the electrode, its buckling and its charge count each where it now lies, and the other values where it came from.", "Bader_charge_of_the_electrode's_nearer_half_e_per_nm2": 0.88, "outermost_non-metals'_mean_Bader_charges_e": {"N": -1.2}, "search": "PET-MAD relaxed 192 structures, and DFT tried 4. In J/m² over the chosen one they had 0.19, 0.00, 0.19, 0.29 in r²SCAN+rVV10, roughly, and -0.04, 0.00, 0.09, 0.15 on PET-MAD."}, "top": {"outermost_cations_to_the_electrode's_first_plane_A": 2.25, "that_plane's_buckling_A": 1.09, "outermost_non-metals'_heights_beyond_those_cations_A": {"N": [-0.76, -0.76, -0.71, -0.71, -0.64, -0.62, -0.62, -0.5, -0.43]}, "contacts_from_the_film_to_the_electrode": [{"pair": "Ga–O", "per_nm2": 7.6, "shortest_and_mean_A": [1.88, 1.91]}, {"pair": "Ga–Ir", "per_nm2": 13.9, "shortest_and_mean_A": [2.43, 2.83]}], "Bader_charge_of_the_electrode's_nearer_half_e_per_nm2": -4.4, "outermost_non-metals'_mean_Bader_charges_e": {"N": -1.59}, "search": "PET-MAD relaxed 192 structures, and DFT tried 4. In J/m² over the chosen one they had 0.00, 0.00, 0.06, 0.09 in r²SCAN+rVV10, roughly, and -0.01, 0.00, 0.02, 0.05 on PET-MAD."}}, "r²SCAN+rVV10_structure": {"formula": "N72Ga72O55Ir20Sr15", "cell_A": [[0.0, 5.51, 0.0], [-14.316, 2.755, 0.0], [-5.785, 0.825, 34.954]], "only_these_atoms_are_printed": "those from 0.7 Å inside the outermost cations' planes to 3.7 Å outside"}}, "notes_on_the_results": {"doubts": ["In this stack, the bottom electrode's plane 1, counted from the film, rearranged, with atoms 0.8 Å (rms) from its crystal's sites.", "In this stack, the top electrode's plane 1, counted from the film, rearranged, with atoms 0.4 Å (rms) from its crystal's sites.", "In this stack, the bottom face reacted in the search and isn't abrupt, as the electrode took 1 of the film's N in each cell, against 9 of its cations in a plane.", "In this stack, spin moves r²SCAN+rVV10's barriers by up to 0.170 eV (7.4% of its gap), and the voltage across the film from -0.176 to 0.028 V (by 116%)."]}, "run_times": ["r²SCAN+rVV10 relaxation of the film's bulk crystal in VASP (4 atoms): 376 s on 32 vCPUs (AMD EPYC).", "r²SCAN+rVV10, PBEsol, LDA, RPBE, TASK band edges of the film's bulk crystal in VASP (4 atoms): 32 s on 32 vCPUs (AMD EPYC).", "HSE06 band edges of the film's bulk crystal in VASP (4 atoms): 191 s on 32 vCPUs (AMD EPYC).", "r²SCAN+rVV10 Berry phases and PBEsol optical permittivity of the film's bulk crystal in VASP (4 atoms): 230 s on 32 vCPUs (AMD EPYC).", "r²SCAN+rVV10 relaxation of an electrode's bulk crystal in VASP (5 atoms): 329 s on 16 vCPUs (AMD EPYC).", "search for an interface's structure with the learned potential PET-MAD, 2 runs (162 atoms): 818 to 945 s each on 32 vCPUs (AMD EPYC).", "first relaxation of a capacitor with the learned potential PET-MAD, 8 runs (198 to 234 atoms): 23 to 34 s each on 8 vCPUs (AMD EPYC).", "r²SCAN+rVV10 relaxation of a capacitor in VASP, with steps from PET-MAD, 8 runs (198 to 234 atoms): 4,679 to 17,507 s each on 32 vCPUs (AMD EPYC, Intel Xeon).", "r²SCAN+rVV10 single point of a capacitor in VASP, with Bader charges by critic2 (234 atoms): 4,149 s on 32 vCPUs (AMD EPYC).", "PBEsol, LDA, RPBE single points of a capacitor in VASP (234 atoms): 4,331 s on 32 vCPUs (Intel Xeon).", "PBEsol single point of a capacitor in VASP (234 atoms): 3,957 s on 32 vCPUs (AMD EPYC).", "r²SCAN+rVV10 single point of a capacitor with spin in VASP (234 atoms): 10,274 s on 32 vCPUs (AMD EPYC).", "single points of a capacitor in VASP, with no result: 4,028 s on 32 vCPUs (AMD EPYC).", "r²SCAN+rVV10 band edges and Berry phase of a crystal that repeats the film's middle in VASP (4 atoms): 29 s on 32 vCPUs (Intel Xeon)."]}